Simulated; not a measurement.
{"formula": "KPb2Cl6", "space_group": "P4_2/mnm", "property": "Bader charges", "method": {"name": "r²SCAN+rVV10, with Bader's analysis of the density", "program": "our DFT code", "known_error": "In our tests on over 100 crystals, our DFT code's and VASP's mean charges of an element differed by 0.01 e in the median, and by about 0.3 e at most, in perchlorates, where our DFT code's match a calculation with all the electrons."}, "notes": ["A Bader charge is not an oxidation state: in a salt it's usually smaller, and in an alloy it also counts how the atoms share the space.", "Our own script averages the atoms' charges, and gives any maximum of the density on a bond between two like atoms of a non-metal or metalloid to those atoms.", "Electrons between the atoms, as in an electride, count as an atom's unless the density has a maximum there.", "The values leave out spin–orbit coupling."], "caution": "The crystal's structure or ground state is in some doubt; see the notes after the results.", "values": {"mean_charges_e": {"K": 0.86, "Pb": 1.43, "Cl": -0.62}, "mean_basin_volumes_Å3": {"K": 21.1, "Pb": 22.1, "Cl": 35.7}}, "structure": {"cell": {"a": 6.724, "c": 12.976}, "sites": [["K", "2a", 0, 0, 0], ["Pb", "4e", 0, 0, 0.3317], ["Cl", "4f", 0.3175, 0.3175, 0], ["Cl", "8j", 0.2899, 0.2899, 0.3177]], "relaxed_in": "r²SCAN+rVV10", "starting_structure": "a calculated one from the Alexandria database"}, "ground_state": {"method": "r²SCAN+rVV10", "program": "our DFT code", "energy_above_hull_meV_per_atom": 111, "magnetic_order": "none"}, "notes_on_the_results": {"notes": ["The basins leave out 5% of the cell, where the density is under 0.001 electrons per bohr³.", "The remaining notes are on the crystal's structure and ground state.", "In our runs, under 1% of the halogen-rich crystals that began from a measured structure were metals without moments. So the real crystal may distort, split its valences or take moments, and have a gap, though HSE06 seldom opened one in such a metal's own structure."]}, "run_times": {"this_property": ["Our DFT code, r²SCAN+rVV10 single point with Bader charges (18 atoms, 192 k-points): 20 s on 16 vCPUs (Intel Xeon)."]}}